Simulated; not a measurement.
{"formula": "C", "crystal": "diamond", "space_group": "Fd-3m", "property": "how much a point defect lowers the lattice thermal conductivity", "of": {"defect": "Co between the atoms", "charge": -1, "unpaired_electrons": 0, "masses_amu": {"Co": 58.9}, "1e20_per_cm3_as_percent_of_the_atoms": 0.056}, "series": ["Defects between the atoms in diamond, at a charge of −1, as scatterers of heat", "Co between the atoms in diamond, at each charge, as a scatterer of heat", "Co between the atoms in different crystals, at a charge of −1, as a scatterer of heat"], "method": {"programs": "VASP 6.6.1 for the forces, phono3py 4.13 for three-phonon scattering and the Boltzmann equation, FourPhonon 1.3 for four-phonon scattering, and our own scripts for the sum over the three lowest branches, isotope scattering (by Tamura's formula), relaxations, force constants and T-matrix", "steps": ["The defect's spin and starting structure were taken from a separate search of ours in VASP, among several structures. By that search's energies in r²SCAN, set against HSE06's band edges, this is its stable charge for Fermi levels from 3.06 to 5.3 eV above the valence-band top, in a gap of 5.3 eV.", "It was relaxed in r²SCAN in supercells of 64 and 216 sites, and from r²SCAN's structure in HSE06 and in PBEsol in 64, each at that method's own lattice constants, in a uniform background charge. Since one k-point can distort a defect in the small supercell, r²SCAN relaxed it there with 4 symmetric ones, and the force that one alone then leaves was taken out of the other two methods' relaxations. Its distances and stretching constants are given for the large supercell in r²SCAN, and for the small one in the other two.", "In each of those, force constants were calculated for the guest and its first neighbours, and for any far-moved or spin-bearing atoms and their neighbours, by moves of ±0.02 Å, with symmetry used for equivalent atoms. In r²SCAN's small supercell that was done for the nearest 15 atoms, out to about the second neighbours, and every method takes the outer ones' part from there. HSE06 and PBEsol take the change from the small supercell to the large one from r²SCAN. Further out, to about 7 Å, the change in the force constants comes from the defect's strain and the pure crystal's third-order constants.", "Each phonon's rate of scattering is the T-matrix's, which holds to all orders for one defect in an endless crystal (after Mingo and others, 2010). It's averaged over the defect's orientations, multiplied by the concentration, and added to the phonon's other rates. A rate that is given for a frequency is a weighted mean over the phonons within about 12% of it, each scaled to it as the fourth power (or within about 20% and as the square, for the pure crystal's). So near a sharp resonance it can be far from the rate at that very frequency. Mass and bonds interfere, so their separate parts don't add up to the whole. A resonance here is a frequency at which one scattering channel's phase shift rises through an odd multiple of π/2, where that channel scatters as strongly as it can. It may be sharp or very broad, and is counted only if the shift goes on by at least 0.1π before it falls back. The shifts are found with the crystal's spectrum smoothed over about 0.2% of its highest frequency, so a resonance that needs a sharper feature of that spectrum, such as a flat band's edge, isn't counted. In 200 tests on coarser grids of frequencies and wavevectors, 96% gave the same result within 3%. In the others the lowest resonance moved by up to 60%, or was found on only one grid.", "The pure crystal was relaxed in each method, at 0 K and with no thermal expansion. HSE06's was relaxed in r²SCAN with the hybrid's change in the forces and stress added, as found in a supercell of 64 atoms.", "Its harmonic force constants come from moving each atom by ±0.02 Å, in r²SCAN in a supercell of 216 atoms. HSE06's and PBEsol's are those, plus the method's own difference from r²SCAN in 64 atoms. Each supercell has one k-point, away from Γ, and a cutoff of 420 eV.", "Its third- and fourth-order constants were fitted to the forces in small, randomly shaken supercells, in r²SCAN and in PBEsol. HSE06 has no fit of its own. It takes r²SCAN's, with the third order multiplied by 1.06, the ratio of the two methods' cubic forces in one shaken supercell.", "The conductivity is the lattice's alone, with three-phonon, four-phonon and natural isotope scattering, and is a mean over directions unless one is named. Relaxation times were summed over a mesh of 29,791 wavevectors, except in the three lowest branches, which our own script summed over 6,000 distinct ones that crowd towards Γ. There the three- and four-phonon rates are interpolated, with the three-phonon ones near Γ calculated on meshes two and four times as fine. For longer waves than were calculated, both are taken to fall as the square of the frequency. What the full solution of the Boltzmann equation adds to the relaxation times' result was taken from a mesh of 9,261 wavevectors, and the tunnelling between branches was added."], "known_error": "This method missed our pass mark against measurements at 300 K. For 11 impurities that give few free carriers, r²SCAN's added thermal resistivity is typically off by a factor of 1.6, either way, where the mark was 1.5. The worst three are off by 2.5 to 3, and the conductivity itself typically by 22%. Of 21 pairs of their samples that differ clearly, 15 are in the right order. A twelfth impurity gave no result. No interstitial is in that check. It's much worse for dopants that give free carriers. For five in Si, 3C-SiC and GaN, the measured added resistivity is typically four times r²SCAN's, and can be far more, probably because the carriers' own scattering is left out. So these values aren't those of a crystal with that many free carriers. The change in the force constants is cut off beyond the nearest atoms, in every method alike. Against r²SCAN's own forces for a frozen sound wave, on ten dopants, that put the bonds' part of the scattering off by about 10% in the middle of the acoustic band, and by a typical factor of 1.5 (2.7 at worst) at the lowest frequencies tested, either way. Against published calculations of 12 defects, r²SCAN's added resistivity is within 40% for nine. For three shallow dopants it's about two to four times smaller than theirs, which we haven't explained."}, "results": {"r²SCAN": {"mean_conductivity_at_300_K_without_free_carriers_W_per_m_K": {"pure": 2250, "1e17 per cm³": 2220, "1e18 per cm³": 2010, "1e19 per cm³": 1200, "1e20 per cm³": 361, "1e21 per cm³": 102}, "defects_per_cm3_that_lower_it_by": {"a tenth": 9.3e+17, "half": 1.2e+19}, "with_1e20_defects_per_cm3": {"fall_at_300_K_percent": 84, "added_thermal_resistivity_at_300_K_m_K_per_kW": 2.3, "conductivity_at_300_K_with_part_of_the_scattering_W_per_m_K": {"the change of the bonds alone, as if the guest had no mass": 423}, "other_conductivities_W_per_m_K": {"at 200 K": {"pure": 4770, "with_defects": 560}, "at 400 K": {"pure": 1540, "with_defects": 325}, "at 600 K": {"pure": 964, "with_defects": 300}, "with boundaries that limit free paths to 20 nm, at 300 K": {"pure": 77.9, "with_defects": 55.4}, "with boundaries that limit free paths to 100 nm, at 300 K": {"pure": 314, "with_defects": 126}, "with boundaries that limit free paths to 1000 nm, at 300 K": {"pure": 1220, "with_defects": 202}}, "below_which_half_of_the_heat_is_carried_by_relaxation_times_at_300_K": {"frequency_THz": {"pure": 14}, "free_path_nm": {"pure": 500}}, "mean_scattering_rates_of_phonons_at_300_K_per_ns": {"4 THz": {"by_the_defects": 8.6, "by_their_bonds_alone": 3.2, "in_the_pure_crystal": 4.3}, "6 THz": {"by_the_defects": 800, "by_their_bonds_alone": 25, "in_the_pure_crystal": 8.7}, "8 THz": {"by_the_defects": 180, "by_their_bonds_alone": 150, "in_the_pure_crystal": 13}, "12 THz": {"by_the_defects": 120, "by_their_bonds_alone": 280, "in_the_pure_crystal": 19}, "16 THz": {"by_the_defects": 210, "by_their_bonds_alone": 240, "in_the_pure_crystal": 21}, "24 THz": {"by_the_defects": 190, "by_their_bonds_alone": 180, "in_the_pure_crystal": 40}}}, "lowest_resonance": {"frequency_THz": 6.0}, "the_guest's_neighbours": [{"to": "3 C", "distance_Å": 1.74, "stretching_constant_eV_per_Å2": 25.2}, {"to": "3 C", "distance_Å": 1.79, "stretching_constant_eV_per_Å2": 20.2}, {"to": "1 C", "distance_Å": 1.99, "stretching_constant_eV_per_Å2": 11.2}], "principal_stiffnesses_against_moving_that_atom_alone_eV_per_Å2": {"Co": [22.5, 55.1, 55.1]}}, "HSE06": {"mean_conductivity_at_300_K_without_free_carriers_W_per_m_K": {"pure": 2510, "1e17 per cm³": 2480, "1e18 per cm³": 2230, "1e19 per cm³": 1330, "1e20 per cm³": 404, "1e21 per cm³": 114}, "defects_per_cm3_that_lower_it_by": {"a tenth": 8.7e+17, "half": 1.2e+19}, "with_1e20_defects_per_cm3": {"fall_at_300_K_percent": 84, "added_thermal_resistivity_at_300_K_m_K_per_kW": 2.1, "conductivity_at_300_K_with_part_of_the_scattering_W_per_m_K": {"the change of the bonds alone, as if the guest had no mass": 486}, "other_conductivities_W_per_m_K": {"at 200 K": {"pure": 5440, "with_defects": 629}, "at 400 K": {"pure": 1700, "with_defects": 361}, "at 600 K": {"pure": 1060, "with_defects": 334}, "with boundaries that limit free paths to 20 nm, at 300 K": {"pure": 79.3, "with_defects": 57.3}, "with boundaries that limit free paths to 100 nm, at 300 K": {"pure": 323, "with_defects": 133}, "with boundaries that limit free paths to 1000 nm, at 300 K": {"pure": 1300, "with_defects": 217}}, "below_which_half_of_the_heat_is_carried_by_relaxation_times_at_300_K": {"frequency_THz": {"pure": 14}, "free_path_nm": {"pure": 580}}, "mean_scattering_rates_of_phonons_at_300_K_per_ns": {"4 THz": {"by_the_defects": 7.0, "by_their_bonds_alone": 2.6, "in_the_pure_crystal": 3.3}, "6 THz": {"by_the_defects": 600, "by_their_bonds_alone": 20, "in_the_pure_crystal": 6.9}, "8 THz": {"by_the_defects": 240, "by_their_bonds_alone": 120, "in_the_pure_crystal": 11}, "12 THz": {"by_the_defects": 110, "by_their_bonds_alone": 280, "in_the_pure_crystal": 17}, "16 THz": {"by_the_defects": 200, "by_their_bonds_alone": 230, "in_the_pure_crystal": 19}, "24 THz": {"by_the_defects": 180, "by_their_bonds_alone": 170, "in_the_pure_crystal": 38}}}, "lowest_resonance": {"frequency_THz": 6.0}, "the_guest's_neighbours": [{"to": "3 C", "distance_Å": 1.72, "stretching_constant_eV_per_Å2": 28.0}, {"to": "3 C", "distance_Å": 1.77, "stretching_constant_eV_per_Å2": 22.4}, {"to": "1 C", "distance_Å": 2.0, "stretching_constant_eV_per_Å2": 8.7}], "principal_stiffnesses_against_moving_that_atom_alone_eV_per_Å2": {"Co": [20.7, 60.2, 60.2]}}, "PBEsol": {"mean_conductivity_at_300_K_without_free_carriers_W_per_m_K": {"pure": 2220, "1e17 per cm³": 2190, "1e18 per cm³": 1990, "1e19 per cm³": 1180, "1e20 per cm³": 345, "1e21 per cm³": 92.3}, "defects_per_cm3_that_lower_it_by": {"a tenth": 9.5e+17, "half": 1.2e+19}, "with_1e20_defects_per_cm3": {"fall_at_300_K_percent": 84, "added_thermal_resistivity_at_300_K_m_K_per_kW": 2.4, "conductivity_at_300_K_with_part_of_the_scattering_W_per_m_K": {"the change of the bonds alone, as if the guest had no mass": 392}, "other_conductivities_W_per_m_K": {"at 200 K": {"pure": 4770, "with_defects": 513}, "at 400 K": {"pure": 1510, "with_defects": 316}, "at 600 K": {"pure": 934, "with_defects": 295}, "with boundaries that limit free paths to 20 nm, at 300 K": {"pure": 79.5, "with_defects": 56.4}, "with boundaries that limit free paths to 100 nm, at 300 K": {"pure": 319, "with_defects": 127}, "with boundaries that limit free paths to 1000 nm, at 300 K": {"pure": 1210, "with_defects": 200}}, "below_which_half_of_the_heat_is_carried_by_relaxation_times_at_300_K": {"frequency_THz": {"pure": 14}, "free_path_nm": {"pure": 490}}, "mean_scattering_rates_of_phonons_at_300_K_per_ns": {"4 THz": {"by_the_defects": 16, "by_their_bonds_alone": 5.4, "in_the_pure_crystal": 4.1}, "6 THz": {"by_the_defects": 1200, "by_their_bonds_alone": 52, "in_the_pure_crystal": 8.2}, "8 THz": {"by_the_defects": 100, "by_their_bonds_alone": 380, "in_the_pure_crystal": 13}, "12 THz": {"by_the_defects": 140, "by_their_bonds_alone": 240, "in_the_pure_crystal": 19}, "16 THz": {"by_the_defects": 220, "by_their_bonds_alone": 210, "in_the_pure_crystal": 22}, "24 THz": {"by_the_defects": 200, "by_their_bonds_alone": 180, "in_the_pure_crystal": 42}}}, "lowest_resonance": {"frequency_THz": 5.8}, "the_guest's_neighbours": [{"to": "3 C", "distance_Å": 1.73, "stretching_constant_eV_per_Å2": 26.7}, {"to": "3 C", "distance_Å": 1.79, "stretching_constant_eV_per_Å2": 20.1}, {"to": "1 C", "distance_Å": 1.94, "stretching_constant_eV_per_Å2": 13.4}], "principal_stiffnesses_against_moving_that_atom_alone_eV_per_Å2": {"Co": [24.3, 53.8, 53.8]}}}, "agreement": "At 300 K, 1e20 of these defects per cm³ lower the mean conductivity by 84% in r²SCAN, 84% in HSE06 and 84% in PBEsol. So the methods agree closely on the added resistivity, whose largest value is 1.18 times the smallest. The lowest resonance is at 6.0 THz in r²SCAN, 6.0 THz in HSE06 and 5.8 THz in PBEsol.", "structure": {"host": {"cell_in_Å": {"r²SCAN": {"a": 3.561}, "HSE06": {"a": 3.543}, "PBEsol": {"a": 3.555}}, "sites_in_r²SCAN": [["C", "8a", 0.125, 0.125, 0.125]], "origin_choice": 2, "starting_structure": "a measured one from the Crystallography Open Database"}, "the_guest's_place_in_r²SCAN_as_fractions_of_the_cell": [0.553, 0.197, 0.197], "nearby_atoms_in_r²SCAN_in_Å_from_the_guest_with_x_along_a_and_y_in_the_plane_of_a_and_b": [["Co", 0.0, 0.0, 0.0], ["C", 1.41, 0.55, 0.86], ["C", -0.86, -1.41, 0.55], ["C", -0.55, 0.86, -1.41], ["C", 0.44, -0.16, 1.73], ["C", 0.16, 1.73, -0.44], ["C", -1.73, -0.44, -0.16], ["C", 1.15, -1.15, -1.15], ["C", 2.13, -0.28, -0.2], ["C", 0.2, -2.13, -0.28], ["C", 0.28, -0.2, -2.13], ["C", -1.51, 1.51, 1.51], ["C", -0.59, 0.66, 2.46], ["C", -0.66, 2.46, 0.59], ["C", -2.46, 0.59, 0.66]]}, "notes": {"on all the methods": ["These values are for this defect alone, spread at random, with no clusters or precipitates. The higher concentrations may be far more than the crystal can dissolve.", "A charged defect comes with free carriers or with other defects that balance its charge, and their own scattering is left out, as is any heat that carriers conduct. For a shallow dopant, the free carriers can scatter more than the dopant does.", "Spin–orbit coupling is left out.", "In r²SCAN, the added resistivity at 1e20 per cm³ changes by 1.2% without the finest mesh of wavevectors, by relaxation times, and by 0.33% if the second neighbours' own force constants come from the strain alone.", "In the small supercell, one k-point leaves a force of up to 0.24 eV/Å in r²SCAN on the structure that was relaxed with several. So the defect feels its periodic images strongly there, and the other methods' differences from r²SCAN are less sure.", "The pure crystal's own force constants and scattering rates were calculated once beforehand, in 65 core-hours, which the runs below leave out.", "VASP prints its BRMIX warning once in a charged cell's first, rough run, since that starts from neutral atoms' density. That one is harmless."]}, "run_times": ["r²SCAN relaxation in VASP (65 atoms): 332 s on 32 vCPUs (AMD EPYC).", "r²SCAN relaxation in VASP, 2 runs (65 to 217 atoms): 73 to 694 s each on 16 vCPUs (Intel Xeon).", "r²SCAN force constants in VASP, 4 runs (65 to 217 atoms): 930 to 1,711 s each on 16 vCPUs (AMD EPYC, Intel Xeon).", "the change in the force constants, and the supercell's stability, 4 runs: 1 to 2 s each on 4 vCPUs (Intel Xeon).", "the T-matrix, and the Boltzmann equation in phono3py, 3 runs: 363 to 368 s each on 16 vCPUs (AMD EPYC, Intel Xeon).", "the scattering's phase shifts, for any resonances, 3 runs: 75 to 85 s each on 16 vCPUs (AMD EPYC).", "HSE06 relaxation in VASP (65 atoms): 258 s on 16 vCPUs (AMD EPYC).", "HSE06 force constants in VASP (65 atoms): 1,589 s on 16 vCPUs (AMD EPYC).", "PBEsol relaxation in VASP (65 atoms): 55 s on 16 vCPUs (AMD EPYC).", "PBEsol force constants in VASP (65 atoms): 257 s on 16 vCPUs (Intel Xeon)."]}